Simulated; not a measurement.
{"formula": "Er2MgSe4", "space_group": "Fd-3m", "property": "phonon spectrum", "method": {"name": "harmonic phonons by finite displacements in r²SCAN+rVV10", "program": "Our DFT code for the forces and phonopy 4.13 for the interpolation, with our own scripts for the force constants and sums", "known_error": "In our tests of r²SCAN on insulators without moments, the highest optical frequency at Γ, without any longitudinal shift, was typically 1.3% from the measured one (91 crystals) and the entropy at 298 K 1.2% (62), with nine in ten within about 6 and 4%, but one soft polar mode was 30% too low."}, "notes": ["The force constants are from frozen waves at 3 distinct wavevectors, on a superlattice that is at least 16 Å across.", "The LO–TO splitting is from Born charges and ε∞ found by perturbation theory in our DFT code with r²SCAN.", "The optical frequencies at Γ are without the shift of the longitudinal modes.", "The sums over the modes are given whether or not the crystal survives to each temperature, and leave out anharmonicity and thermal expansion.", "The sums also lack the part of the 4f electrons that are held in the core.", "An instability between the calculated wavevectors could be missed, as could a weak one to a uniform strain.", "The Debye temperature is that of a Debye spectrum with the same mean frequency, and can lie far from the usual one, which rests on the sound waves.", "The dispersion's lines are in the reciprocal axes of the conventional cell, and run from Γ up to the wave that doubles the primitive cell. A point with * is interpolated, which is least sure for the lowest branches, and can make a real mode imaginary. At ζ = 0 the longitudinal modes have their shift for that direction.", "Our tests of these vibrations against measurement had no crystal with a partly filled 4f shell in the core.", "The remaining notes are on the crystal's structure and ground state.", "Er is calculated as trivalent, with its 4f electrons held in the core, so their moment and levels are left out. Its PAW file is pslibrary's, regenerated with an added f projector that was set by agreement with VASP.", "The gap in r²SCAN+rVV10 is typically 20 to 30% too narrow, by our tests."], "caution": "The crystal's structure or ground state is in some doubt; see the notes after the results.", "values": {"has_imaginary_modes": false, "highest_frequency_cm-1": 291, "optical_frequencies_at_gamma_cm-1": [43, 43, 43, 73, 73, 76, 76, 76, 125, 125, 125, 127, 127, 131, 131, 131, 132, 132, 132, 140, 140, 140, 146, 157, 157, 162, 162, 162, 184, 184, 184, 206, 208, 254, 254, 254, 263, 263, 263], "highest_longitudinal_frequency_at_gamma_cm-1": 291, "frequencies_at_zone_boundary_cm-1": {"L": [32, 32, 39, 51, 51, 65, 65, 79, 79, 82, 88, 102, 126, 126, 129, 132, 132, 134, 134, 137, 138, 138, 147, 152, 152, 153, 153, 159, 159, 166, 168, 172, 172, 173, 199, 219, 256, 256, 256, 256, 262, 290], "X": [39, 39, 52, 52, 61, 61, 74, 74, 76, 76, 105, 105, 125, 125, 126, 126, 135, 135, 137, 137, 140, 140, 149, 149, 151, 151, 151, 151, 158, 158, 177, 177, 178, 178, 201, 201, 251, 251, 257, 257, 280, 280]}, "dispersion_cm-1": {"(ζ, 0, 0)": {"ζ = 0": [0, 0, 0, 43, 43, 43, 73, 73, 76, 76, 76, 125, 125, 125, 127, 127, 131, 131, 131, 132, 132, 140, 140, 140, 146, 157, 157, 162, 162, 162, 165, 184, 184, 190, 206, 208, 254, 254, 263, 263, 263, 291], "ζ = 1/2*": [30, 30, 45, 45, 50, 50, 69, 69, 78, 78, 86, 123, 126, 126, 126, 126, 130, 130, 133, 136, 136, 144, 147, 147, 151, 154, 155, 156, 156, 162, 166, 174, 182, 182, 202, 212, 255, 255, 258, 258, 268, 289], "ζ = 1": [39, 39, 52, 52, 61, 61, 74, 74, 76, 76, 105, 105, 125, 125, 126, 126, 135, 135, 137, 137, 140, 140, 149, 149, 151, 151, 151, 151, 158, 158, 177, 177, 178, 178, 201, 201, 251, 251, 257, 257, 280, 280]}, "(ζ, ζ, 0)": {"ζ = 0": [0, 0, 0, 43, 43, 43, 73, 73, 76, 76, 76, 125, 125, 125, 127, 127, 131, 131, 131, 132, 132, 140, 140, 140, 146, 157, 157, 162, 162, 162, 165, 184, 184, 190, 206, 208, 254, 254, 263, 263, 263, 291], "ζ = 1/2*": [31, 43, 46, 47, 51, 63, 65, 74, 77, 82, 88, 107, 126, 129, 129, 130, 133, 133, 135, 136, 137, 142, 147, 149, 151, 151, 152, 158, 160, 166, 168, 169, 174, 180, 200, 214, 253, 257, 259, 259, 265, 286], "ζ = 1": [39, 39, 52, 52, 61, 61, 74, 74, 76, 76, 105, 105, 125, 125, 126, 126, 135, 135, 137, 137, 140, 140, 149, 149, 151, 151, 151, 151, 158, 158, 177, 177, 178, 178, 201, 201, 251, 251, 257, 257, 280, 280]}, "(ζ, ζ, ζ)": {"ζ = 0": [0, 0, 0, 43, 43, 43, 73, 73, 76, 76, 76, 125, 125, 125, 127, 127, 131, 131, 131, 132, 132, 140, 140, 140, 146, 157, 157, 162, 162, 162, 165, 184, 184, 190, 206, 208, 254, 254, 263, 263, 263, 291], "ζ = 1/4*": [22, 22, 41, 48, 48, 50, 69, 69, 77, 77, 85, 119, 126, 126, 127, 129, 129, 133, 133, 134, 134, 139, 147, 147, 147, 155, 155, 160, 160, 161, 167, 179, 179, 182, 203, 215, 254, 254, 260, 260, 263, 290], "ζ = 1/2": [32, 32, 39, 51, 51, 65, 65, 79, 79, 82, 88, 102, 126, 126, 129, 132, 132, 134, 134, 137, 138, 138, 147, 152, 152, 153, 153, 159, 159, 166, 168, 172, 172, 173, 199, 219, 256, 256, 256, 256, 262, 290]}}, "density_of_states": {"bin_width_cm-1": 20, "percent_of_modes": [0, 3, 9, 9, 5, 2, 21, 20, 11, 2, 3, 0, 9, 3, 2]}, "mean_frequency_cm-1": 143, "mean_frequency_by_element_cm-1": {"Er": 103, "Mg": 231, "Se": 141}, "debye_temperature_of_the_mean_frequency_K": 275, "widest_gap_cm-1": 32, "branch_groups": [{"branches": 34, "range_cm-1": [0, 190], "kinetic_energy_percent": {"Se": 62, "Er": 34}}, {"branches": 2, "range_cm-1": [199, 219], "kinetic_energy_percent": {"Se": 81, "Er": 19}}, {"branches": 6, "range_cm-1": [251, 291], "kinetic_energy_percent": {"Mg": 77, "Se": 23}}], "zero_point_energy_meV_per_atom": 26.6, "vibrational_free_energy_meV_per_atom": {"50 K": 26, "100 K": 21, "200 K": -2, "298 K": -37, "600 K": -185, "1000 K": -441}, "vibrational_entropy_J_per_K_mol_atoms": {"50 K": 5.3, "100 K": 14.6, "200 K": 28.7, "298 K": 37.9, "600 K": 55.0, "1000 K": 67.6}, "isochoric_heat_capacity_J_per_K_mol_atoms": {"50 K": 9.1, "100 K": 17.5, "200 K": 22.5, "298 K": 23.8, "600 K": 24.6, "1000 K": 24.8}, "isochoric_specific_heat_at_298_K_J_per_g_K": 0.247, "mean_on_site_force_constant_N_per_m": {"Er": 132, "Mg": 82, "Se": 105}, "rms_displacement_along_one_axis_at_298_K_Å": {"Er": 0.102, "Mg": 0.11, "Se": 0.102}, "rms_displacement_along_one_axis_at_0_K_Å": {"Er": 0.036, "Mg": 0.059, "Se": 0.043}}, "structure": {"origin_choice": 2, "cell": {"a": 11.488}, "sites": [["Er", "16c", 0, 0, 0], ["Mg", "8b", 0.375, 0.375, 0.375], ["Se", "32e", 0.2452, 0.2452, 0.2452]], "relaxed_in": "r²SCAN+rVV10", "starting_structure": "a calculated one from the Materials Project"}, "ground_state": {"method": "r²SCAN+rVV10", "program": "our DFT code", "energy_above_hull_meV_per_atom": 4, "magnetic_order_without_4f_moments": "none"}, "notes_on_the_results": {"notes": ["The zone's boundary is listed only where a wave doubles the cell. The softest mode there has 56% of its kinetic energy on Er and 43% on Se, and moves the atoms mostly across the wavevector.", "The remaining notes are on the crystal's structure and ground state.", "Learned potentials relaxed some other structures of this formula and put them higher, and DFT didn't calculate them, so one may still be lower."]}, "run_times": {"this_property": ["Our DFT code, r²SCAN+rVV10 single point (14 atoms, 4×4×4 k-mesh): 14 s on 4 vCPUs (AMD EPYC).", "Our DFT code, r²SCAN+rVV10 single point, 14 runs: from 21 s (14 atoms, 4×4×4 k-mesh) to 54 s (28 atoms, 32 k-points) on 16 vCPUs (AMD EPYC), summing to 9.2 min.", "Our DFT code, r²SCAN DFPT permittivity and Born charges with their ground state (14 atoms, 4×4×4 k-mesh, 6×6×6 k-mesh for the field's response in a reduced basis): 3.5 min on 16 vCPUs (AMD EPYC).", "phonopy, phonon spectrum and thermal properties from given force constants (14 atoms): 2 s on 4 vCPUs (AMD EPYC).", "phonopy, phonon density of states from given force constants (14 atoms): 2 s on 4 vCPUs (AMD EPYC).", "phonopy, phonon dispersion from given force constants (14 atoms): 2 s on 4 vCPUs (AMD EPYC).", "Together these used 3.4 vCPU-hours."]}}